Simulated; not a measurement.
{"fragment": "Ru(tmm)", "formula": "RuC4H6", "abbreviations": {"tmm": "trimethylenemethane, C4H6"}, "face": "Ru(10-15)", "about": "Part of a network of reactions for the thermal atomic layer deposition of Ru on itself. The slab was cut from the crystal at rev-vdW-DF2's lattice (a = 2.711, c = 4.276 Å), and is 7.2 Å thick, with its lowest 50% of atoms held. It has narrow (0001) terraces, between steps of both close-packed sorts. In rev-vdW-DF2's tests of this slab with Cl, CO and an adatom, a finer k-mesh than the energies' moved an energy of adsorption by up to 0.01 eV (0.6%), a wider cell (where the site was the same) by 0.01 eV (0.6%), and more held layers by 0.13 eV (7.0%), where the percentages are of those energies' mean size.", "method": "Plane-wave PAW DFT. rev-vdW-DF2 made the structures and vibrations, from starts that learned potentials proposed, and r²SCAN+rVV10, optB88-vdW and RPBE are single points on those structures. optB88-vdW is close kin to rev-vdW-DF2, so their agreement shows little, and RPBE has no dispersion, so it binds large fragments too weakly. A star marks what is adsorbed. Each fragment is alone in its cell on a clean face, where a film that grows is crowded and rough. Energies are electronic, with no zero-point energy unless they say so. The slab is Ru80, with its lowest 40 atoms held, in a cell of 1.35 nm² by 22.5 Å, with a dipole correction. Its k-mesh is 2×2 shifted for structures and 3×3 for energies, which are extrapolated from a Gaussian smearing of 0.2 eV. Each energy had a search for lower electronic states. rev-vdW-DF2's also tested for a magnet, and the other methods have spin only where it found one. Free molecules and solids were relaxed in rev-vdW-DF2 too, in cells and meshes of their own, and each method has one cutoff for them and the slab. Atoms count as bonded within 1.22 times the sum of their covalent radii plus 0.1 Å, and hollows of different stacking aren't told apart. Wavenumbers are with the slab held still, so by the reduced mass the stretch of a bond to one of its atoms is too low, by up to about half where that atom is much the lighter.", "search": "The learned potential PET-MAD relaxed 112 starts, which were made by docking it at random sites. It then tried 96 changes to the lowest. Another learned potential relaxed 144 more starts. DFT relaxed 5 of the proposed structures.", "known_errors": ["Against 9 binding energies of H, O and small molecules on Ru, Rh and Ir, derived from measurements, the mean absolute error was 0.33 eV (29% of the mean size) in rev-vdW-DF2, 0.49 (43%) in r²SCAN+rVV10, 0.33 (29%) in optB88-vdW and 0.29 (25%) in RPBE. In rev-vdW-DF2, all of them were too strong. RPBE's error is mostly that of NH₃ and two alkanes, which it binds too weakly or not at all. In rev-vdW-DF2, 7 differences between them of over 0.2 eV (0.61 on average) were 25% off, and 100% had the right sign. So rev-vdW-DF2 missed our pass mark (0.2 eV and 25%, with differences under 50% off and 85% right in sign). Trends between faces are barely tested. No measured case had a halogen, a precursor or a large ligand, or was on Mo or a compound.", "In all 26 whole reactions that were checked against tabulated enthalpies (of metal halides, carbonyls and RuO₄), all four methods put the way from the gaseous precursor to the film too far uphill, by a mean 1.6 to 1.9 eV a molecule (47% to 57% of the mean size). Their spread doesn't show this error, and how it's shared among the steps is unknown.", "A random 75 early fragments were searched again, about three times as hard and from another seed. In rev-vdW-DF2 that found a state over 0.1 eV lower (3% of a mean formation energy) in 6 of them, by at most 0.8 eV. The larger ones among them had had about 50 to 65 starts on PET-MAD, where later ones have 112."], "first_starts_that_became_something_else_on_PET-MAD": {"Ru(CH2CCH2)(CH2)*": 1}, "formation_energy_eV": {"reaction": "Ru(solid) + 4 CH4(g) → Ru(tmm)* + 5 H2(g)", "rev-vdW-DF2": 2.38, "r²SCAN+rVV10": 2.56, "optB88-vdW": 2.38, "RPBE": 3.79, "range": "1.41 eV, 51% of their mean size (0.18 eV without RPBE)", "signs": "agree"}, "in_rev-vdW-DF2": {"bonded": "Ru to 5 Ru; C to 1 Ru (×3)", "bonds_to_the_slab_Å": {"Ru1–Ru(s)": [2.45, 2.56, 2.56, 2.68, 2.69], "C2–Ru(s)": [2.21], "C5–Ru(s)": [2.22], "C9–Ru(s)": [2.19]}, "own_bonds_Å": {"C2–C5": 1.43, "Ru1–C6": 2.11, "C5–C6": 1.47, "C5–C9": 1.48}, "bader_charge_e": -0.33, "bader_charges_e": {"Ru1": 0.14, "C2": -0.15, "C5": -0.07, "C6": -0.2, "C9": -0.21}, "work_function_eV": {"clean": 4.87, "with_it": 4.52}, "d_band_centre_of_the_bonded_atoms_when_clean_eV": -1.43, "largest_move_of_a_slab_atom_Å": 0.1, "wavenumbers_cm-1": "59 94 111 142 168 186 297 334 397 422 434 523 578 615 724 809 869 872 947 957 991 1019 1263 1307 1361 1385 1437 2847 2935 3009 3013 3016 3091", "poses_and_their_eV_above_it_on_the_structures_mesh": [["Ru to 5 Ru; C to 1 Ru (×3)", 0.0], ["Ru to 5 Ru; C to 1 Ru (×2)", 0.14], ["Ru to 5 Ru; C to 1 Ru (×3); C to 2 Ru", 0.32]], "structure_Å": "Ru1 0.00 0.00 0.55; C2 2.99 1.34 1.95; H3 3.78 2.08 2.05; H4 3.26 0.34 2.30; C5 1.62 1.76 2.07; C6 0.59 0.78 2.42; H7 0.93 -0.04 3.07; H8 -0.36 1.23 2.77; C9 1.32 3.18 1.80; H10 2.04 3.86 2.29; H11 0.27 3.46 1.99; Ru(s) -0.14 1.32 -1.51; Ru(s) 0.15 -1.52 -1.51; Ru(s) -2.22 -0.34 -0.68; Ru(s) 2.12 1.51 -0.08; Ru(s) 2.32 -1.20 -0.13; Ru(s) 1.87 4.15 -0.08"}, "run_times": ["a search for a fragment's poses with the learned potential PET-MAD (91 atoms): 1,104 s on 16 vCPUs (Intel Xeon).", "relaxations with a learned potential, and not DFT (91 atoms): 17 s on one shared H100.", "rev-vdW-DF2 relaxation of a slab, 6 runs (80 to 91 atoms): 45 to 924 s each on 16 vCPUs (AMD EPYC, Intel Xeon).", "rev-vdW-DF2 single point on a slab, with a search for lower electronic states, 3 runs (80 to 91 atoms): 29 to 880 s each on 16 vCPUs (AMD EPYC, Intel Xeon).", "r²SCAN+rVV10 single point on a slab, with a search for lower electronic states, 2 runs (80 to 91 atoms): 156 to 188 s each on 16 vCPUs (AMD EPYC).", "optB88-vdW single point on a slab, with a search for lower electronic states, 2 runs (80 to 91 atoms): 54 to 102 s each on 16 vCPUs (AMD EPYC, Intel Xeon).", "RPBE single point on a slab, with a search for lower electronic states, 2 runs (80 to 91 atoms): 37 to 54 s each on 16 vCPUs (AMD EPYC).", "rev-vdW-DF2 force constants of an adsorbate by finite differences in the DFT code, 2 runs (91 atoms): 786 to 1,110 s each on 16 vCPUs (AMD EPYC)."]}